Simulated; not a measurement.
{"formula": "Mg2PtNpO8", "space_group": "Cmmm", "property": "relaxed structure and formation energy", "method": {"name": "r²SCAN", "program": "dft", "known_error": "On compounds of Pa to Cm in our tests, with or without rVV10, it missed over 50 measured formation enthalpies by 0.07 to 0.08 eV per atom and 147 volumes by 2.2% on average."}, "notes": ["A learned potential took the relaxation's first steps, and DFT finished it. No distortion of lower symmetry was looked for, except any that an order of spins or orbitals brings, so the crystal may be unstable against one.", "The values with spin–orbit coupling rest on a further run, with no atom moved and the spins started along c. All the others leave it out. With Pa to Cm we haven't tested the coupling's effect on the formation energy against measurement, and it can differ much between functionals and between programs.", "The hull is built from a list of measured and predicted phases of these elements, in the same method. Most of those were relaxed by a learned potential and then loosely by DFT, which in a few left the potential's cell as it was.", "In our tests the cohesive energies of 22 transition metals missed by 0.4 eV per atom on average, and a compound carries its elements' errors in proportion.", "In our tests the cohesive energies of Th to Cm missed by up to 1 eV per atom.", "A label such as O1 counts that element's sites, in the structure's order.", "The formation energy is relative to hcp Mg, fcc Pt, α-Np and O₂ molecules.", "Our list of phases has no other structure of this formula, so none was compared.", "A partly filled 5f shell has several states in r²SCAN, and a calculation can end in one that is up to 0.1 eV per atom above the lowest, with another gap and another ranking of the magnetic orders.", "The moments on neptunium are the spins alone, without the orbital moment, which opposes the spin and is usually as large or larger. The real moments on neptunium, and their order, may be quite different, or they may vanish.", "Neptunium has no stable isotope, so this crystal is radioactive.", "Without a U, r²SCAN can turn an insulating oxide or halide with moments into a metal.", "The magnetic orders were compared without spin–orbit coupling, which is strong on Pt, and can change which is lowest.", "r²SCAN can give a metal moments that are too large, or that the real one lacks, and can choose the wrong order."], "caution": "Some of these results are doubtful; see the notes after them.", "values": {"formation_energy_eV_per_atom": -2.091, "energy_above_hull_meV_per_atom": 93, "cohesive_energy_eV_per_atom": 5.11, "band_gap_eV": 0.0, "states_at_fermi_level_per_eV_per_atom": 0.25, "unenhanced_sommerfeld_coefficient_mJ_per_K2_per_mol_of_atoms": 0.59, "density_g_per_cm3": 7.24, "volume_Å3_per_atom": 11.63, "magnetic_order": "antiferromagnetic", "kind_of_order_is_decided_in_this_method": true, "net_moment_μB_per_formula_unit": 0.0, "formation_energy_with_spin_orbit_eV_per_atom": -2.128, "band_gap_with_spin_orbit_eV": 0.0, "states_at_fermi_level_with_spin_orbit_per_eV_per_atom": 0.39, "dimensions_of_bonding": 3, "is_polar": false, "nearest_neighbours_Å": {"Pt–O": 1.88, "Np–O": 1.93, "Mg–O": 2.06}, "neighbours": {"Mg": "6 O (4 at 2.06 and 2 at 2.10 Å) [MgO₆ octahedron, angles 78 to 99°]", "Pt": "6 O (2 at 1.88 and 4 at 2.00 Å) [PtO₆ octahedron, angles 83 to 97°]", "Np": "6 O (2 at 1.93 and 4 at 2.14 Å) [NpO₆ octahedron, uneven bonds, angles 77 to 103°]", "O1": "1 Pt at 1.88 Å and 2 Mg at 2.06 Å", "O2": "1 Np at 1.93 Å and 2 Mg at 2.10 Å", "O3": "1 Pt at 2.00 Å, 1 Mg at 2.06 Å and 1 Np at 2.14 Å"}, "shortest_distances_of_other_pairs_Å": {"Mg–Mg": 3.06, "Pt–Np": 3.17, "Mg–Pt": 3.59, "Mg–Np": 3.64}, "lowest_mixture_of_other_formulas": [{"formula": "MgNpO4", "space_group": "Cmmm", "share_of_atoms": 0.5, "formation_energy_eV_per_atom": -3.034, "structure_is_by_analogy": true}, {"formula": "Mg2PtO4", "space_group": "C2", "share_of_atoms": 0.292, "formation_energy_eV_per_atom": -2.009, "structure_is_by_analogy": true}, {"formula": "PtO2", "space_group": "Pnnm", "share_of_atoms": 0.125, "formation_energy_eV_per_atom": -0.625, "structure_is_from": "the Materials Project"}, {"formula": "O2", "space_group": "C2/m", "share_of_atoms": 0.083, "formation_energy_eV_per_atom": -0.028, "structure_is_from": "the Materials Project"}], "energy_above_that_mixture_meV_per_atom": 93}, "structure": {"cell": {"a": 6.507, "b": 6.777, "c": 6.33}, "sites": [["Mg", "4k", 0, 0, 0.2415], ["Pt", "2b", 0.5, 0, 0], ["Np", "2c", 0.5, 0, 0.5], ["O", "4g", 0.2118, 0, 0], ["O", "4h", 0.2027, 0, 0.5], ["O", "8n", 0, 0.3042, 0.2355]], "relaxed_in": "r²SCAN", "before_relaxation": {"source": "a calculated one from the Alexandria database", "space_group": "Cmmm", "cell": {"a": 6.601, "b": 6.955, "c": 6.303}, "sites": [["Mg", "4k", 0, 0, 0.2399], ["Pt", "2b", 0.5, 0, 0], ["Np", "2c", 0.5, 0, 0.5], ["O", "4g", 0.2059, 0, 0], ["O", "4h", 0.2044, 0, 0.5], ["O", "8n", 0, 0.3071, 0.2451]]}}, "notes_on_the_results": {"notes": ["The states at the Fermi level are averaged over about 0.1 eV. Its bands overlap so little that this average may be what gives it most of them, so they and the Sommerfeld coefficient are only rough.", "Through its 6 O, Mg shares edges with 2 Mg, and corners with 4 Pt and 4 Np. Through its 6 O, Pt shares edges with 2 Np, and corners with 8 Mg. Through its 6 O, Np shares edges with 2 Pt, and corners with 8 Mg.", "Any gap is under 0.05 eV, as the valence and conduction bands touch or nearly do. r²SCAN puts the filled 5f levels of neptunium too high and the empty ones too low, which can close a gap.", "With spin–orbit coupling any gap is at most 0.05 eV."]}, "run_times": {"relaxation_and_ground_state": ["The learned potential PET-OMat, first guess at the structure, which DFT may not use (12 atoms): 9 s on 4 vCPUs (AMD EPYC).", "r²SCAN single point, 7 runs (12 atoms): from 16 s (192 k-points, light settings) to 63 s (250 k-points, spin-polarised, light settings) on 4 vCPUs (Intel Xeon), summing to 5.3 min.", "r²SCAN single point, 22 runs (spin-polarised): from 18 s (24 atoms, 96 k-points, light settings) to 2.4 min (24 atoms, 5×5×5 k-mesh, light settings) on 16 vCPUs (Intel Xeon), summing to 22 min.", "r²SCAN relaxation, 6 runs: from 41 s (12 atoms, 256 k-points, 6 steps) to 2.8 min (24 atoms, 128 k-points, spin-polarised, 6 steps) on 16 vCPUs (Intel Xeon), summing to 10 min.", "r²SCAN single point with band energies, 2 runs (24 atoms, 384 k-points, spin-polarised): 85 s (bands at 35 k-points) and 96 s (bands at 164 k-points) on 16 vCPUs (Intel Xeon).", "r²SCAN single point with density of states (24 atoms, 90 k-points, 720-point k-mesh for the density of states, spin-polarised): 46 s on 16 vCPUs (Intel Xeon).", "r²SCAN+SOC single point with density of states (24 atoms, 90 k-points, 720-point k-mesh for the density of states): 12 min on 16 vCPUs (Intel Xeon).", "r²SCAN+SOC single point with band energies (24 atoms, 90 k-points, bands at 13 k-points): 4.9 min on 16 vCPUs (Intel Xeon).", "Together these used 15 vCPU-hours."]}}